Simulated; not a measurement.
{"formula": "Ca2ZnGa4Al3", "space_group": "P-4m2", "property": "relaxed structure and formation energy", "method": {"name": "r²SCAN", "program": "dft", "known_error": "On alloys and other crystals with few anions or none in our tests, it missed measured formation enthalpies by 0.05 eV per atom and volumes by 1.5% on average. Its competing phases and elements may have used any of our builds. Put on one zero, their energies agreed within 0.13 meV per atom in nine of ten, but about one magnetic run in fifty ended in another state."}, "notes": ["A learned potential took the relaxation's first steps, and DFT finished it. No distortion of lower symmetry was looked for, except any that an order of spins or orbitals brings, so the crystal may be unstable against one.", "The hull is built from a list of measured and predicted phases of these elements, in the same method. Most of those were relaxed by a learned potential and then loosely by DFT, which in a few left the potential's cell as it was.", "The states at the Fermi level are averaged over about 0.1 eV.", "A label such as Ga1 counts that element's sites, in the structure's order.", "The formation energy is relative to fcc Ca, hcp Zn, α-Ga and fcc Al.", "Our list of phases has no other structure of this formula, so none was compared."], "values": {"formation_energy_eV_per_atom": -0.376, "energy_above_hull_meV_per_atom": 45, "cohesive_energy_eV_per_atom": 3.15, "band_gap_eV": 0.0, "states_at_fermi_level_per_eV_per_atom": 0.19, "unenhanced_sommerfeld_coefficient_mJ_per_K2_per_mol_of_atoms": 0.46, "density_g_per_cm3": 4.25, "volume_Å3_per_atom": 19.74, "magnetic_order": "none", "dimensions_of_bonding": 3, "is_polar": false, "nearest_neighbours_Å": {"Ga–Al": 2.48, "Zn–Ga": 2.6, "Ca–Ga": 3.25}, "neighbours": {"Ca": "8 Ga (4 at 3.25 and 4 at 3.47 Å), 6 Al (4 at 3.26 and 2 at 3.45 Å) and 2 Zn at 3.45 Å", "Zn": "4 Ga at 2.60 Å, 4 Al at 3.01 Å and 4 Ca at 3.45 Å [distorted cuboctahedron]", "Ga1 and Ga2": "4 Al at 2.59 Å, 4 Ga at 3.01 Å and 4 Ca at 3.47 Å [distorted cuboctahedron]", "Ga3": "3 Al (1 at 2.48 and 2 at 2.60 Å), 2 Zn at 2.60 Å and 4 Ca at 3.25 Å", "Al1": "4 Ga at 2.60 Å, 4 Zn at 3.01 Å and 4 Ca at 3.45 Å [distorted cuboctahedron]", "Al2": "5 Ga (1 at 2.48 and 4 at 2.59 Å) and 4 Ca at 3.26 Å"}, "lowest_mixture_of_other_formulas": [{"formula": "CaGa2Al2", "space_group": "I4/mmm", "share_of_atoms": 0.5, "formation_energy_eV_per_atom": -0.405, "structure_is_from": "the Materials Project"}, {"formula": "CaZnGa2Al", "space_group": "I-4m2", "share_of_atoms": 0.5, "formation_energy_eV_per_atom": -0.437, "structure_is_from": "OQMD"}], "energy_above_that_mixture_meV_per_atom": 45}, "structure": {"cell": {"a": 4.252, "c": 10.917}, "sites": [["Ca", "2g", 0, 0.5, 0.2487], ["Zn", "1a", 0, 0, 0], ["Ga", "1c", 0.5, 0.5, 0.5], ["Ga", "1d", 0, 0, 0.5], ["Ga", "2g", 0, 0.5, 0.8637], ["Al", "1b", 0.5, 0.5, 0], ["Al", "2g", 0, 0.5, 0.6362]], "relaxed_in": "r²SCAN", "before_relaxation": {"source": "a calculated one from the Alexandria database", "space_group": "P-4m2", "cell": {"a": 4.287, "c": 11.02}, "sites": [["Ca", "2g", 0, 0.5, 0.2474], ["Zn", "1a", 0, 0, 0], ["Ga", "1c", 0.5, 0.5, 0.5], ["Ga", "1d", 0, 0, 0.5], ["Ga", "2g", 0, 0.5, 0.8632], ["Al", "1b", 0.5, 0.5, 0], ["Al", "2g", 0, 0.5, 0.6367]]}}, "notes_on_the_results": {"notes": ["No moments survive from a start with parallel spins."]}, "run_times": {"relaxation_and_ground_state": ["The learned potential PET-MAD, first guess at the structure, which DFT may not use (10 atoms): 13 s on 4 vCPUs (AMD EPYC).", "r²SCAN single point, 4 runs (10 atoms): from 9 s (192 k-points, light settings) to 19 s (64 k-points, spin-polarised) on 4 vCPUs (AMD EPYC), summing to 55 s.", "r²SCAN relaxation (10 atoms, 196 k-points, 6 steps): 9 s on 16 vCPUs (AMD EPYC).", "r²SCAN single point with band energies (10 atoms, 256 k-points, bands at 130 k-points): 9 s on 16 vCPUs (Intel Xeon).", "Together these used 9.3 vCPU-minutes."]}}